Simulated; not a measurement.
{"series": "Pairs of H in oxygen vacancies in amorphous In–Zn oxide (In:Zn = 2:1)", "what_changes": "the site, named by the metals about the O that was taken out", "about": "These values are gathered from the members' own records, and the series may have further members that aren't given here. A pair of members is compared in the methods that have both. The methods disagree on it if two put it in opposite orders, each by more than any stated margin, and it's otherwise too close to tell if one is within that margin. Signs are counted likewise. A percentage is null where the mean size is within the margin. Agreement between methods doesn't show that they're right.", "quantities": [{"quantity": "the level (+2/0) from the conduction edge, in eV", "methods_and_checks": ["Plane-wave PAW DFT, in periodic amorphous cells of about 72 metal atoms that a learned potential quenched and r²SCAN relaxed. r²SCAN found the structures, and the hybrids are single points there. DD-PBE0 has 1/ε∞ of exact exchange, and HISS is a double range-separated hybrid. \"HSE06, relaxed\" is no single point, but has each structure converged again in HSE06. At each charge DFT relaxed starting structures about the site, and for a full shell that stayed there a learned potential proposed more. The lowest form at the site was taken, which needn't be the lowest in the cell. Where hops were searched, it then settled, step by step, into any lower minimum that it reaches with its electrons kept, either over less than 0.2 eV or, if that minimum is no hop away, by a way no higher than its lowest hop. Values are for the settled form unless they say otherwise. At charge 0 only forms with both H on metals were searched, and others may lie lower. At +2, which was searched less widely, the pair is H₂, or one H on metal with a hydroxyl near it. A formation energy has the Fermi level at the conduction edge, counts O from ½O₂ and H from ½H₂ at rest, and has Kumagai and Oba's correction for a charge's images. A level (q/q′) is the Fermi level at which those charges tie. Levels are counted from the same method's conduction edge in the perfect cell, with its atoms at rest, so a negative one is in the gap and a positive one in the band. A site that has no such form, as one that traps nothing, has no value. From each method's conduction edge, 29 levels lay on average 0.57 eV higher in r²SCAN than in the RPA with G₀W₀'s edge, and 0.40 higher in HSE06 (19 and 14% of G₀W₀'s gap). DD-PBE0's and HISS's differed from the RPA's by 2 and 5% of it (root mean squares), though their gaps are 17% wider. In a larger sample r²SCAN's offset from the RPA was about 60% greater in Ga₂O₃ than in In-rich films, and HSE06's 35% (from seven and eight levels), so both probably understate a fall in levels with Ga. Shallow forms may ionise in a larger cell, and are commonest in films with little Ga. We found no measured thermodynamic level or formation energy of this defect in an amorphous film, so those and their trends with composition are unchecked. HSE06's gap of amorphous InGaZnO₄ is 21% under measured ones, and DD-PBE0's and HISS's are 8 to 9% over."], "members": [{"member": "cell 1, site 108 (In2Zn2)", "r²SCAN": 1.13, "DD-PBE0": 0.73, "HISS": 0.67}, {"member": "cell 2, site 93 (In4)", "r²SCAN": 1.4, "DD-PBE0": 0.95, "HISS": 0.85}, {"member": "cell 3, site 109 (In4)", "r²SCAN": 1.22, "DD-PBE0": 0.75, "HISS": 0.66}, {"member": "cell 4, site 82 (In2Zn2)", "r²SCAN": 1.18, "DD-PBE0": 0.74, "HISS": 0.54}, {"member": "cell 5, site 156 (In4)", "r²SCAN": 1.26, "DD-PBE0": 0.87, "HISS": 0.83}, {"member": "cell 6, site 77 (InZn2)", "r²SCAN": 1.01, "DD-PBE0": 0.57, "HISS": 0.43}, {"member": "cell 7, site 147 (In3Zn)", "r²SCAN": 1.15, "DD-PBE0": 0.73, "HISS": 0.67}, {"member": "cell 8, site 105 (In4)", "r²SCAN": 1.33, "DD-PBE0": 0.88, "HISS": 0.84}], "agreement": {"margin": 0.05, "all methods": {"on_each_member's_sign": {"agree": 8, "disagree": 0}, "on_each_pair's_order": {"agree": 18, "disagree": 0, "too_close_to_tell": 10}}, "DD-PBE0 against r²SCAN": {"on_each_member's_sign": {"agree": 8, "disagree": 0}, "on_each_pair's_order": {"agree": 20, "disagree": 0, "too_close_to_tell": 8}, "mean_difference": -0.432, "mean_absolute_difference_as_percent_of_the_mean_size": 35.7, "mean_absolute_difference_in_changes_between_members_as_percent_of_their_mean_size": 22.0}, "HISS against r²SCAN": {"on_each_member's_sign": {"agree": 8, "disagree": 0}, "on_each_pair's_order": {"agree": 18, "disagree": 0, "too_close_to_tell": 10}, "mean_difference": -0.524, "mean_absolute_difference_as_percent_of_the_mean_size": 43.3, "mean_absolute_difference_in_changes_between_members_as_percent_of_their_mean_size": 57.8}}}, {"quantity": "the level (+2/0) from the conduction edge once each charge has made the most downhill of its lowest few hops, if any, in eV"}, {"quantity": "the formation energy at charge +2, in eV"}, {"quantity": "the formation energy at charge 0, in eV"}, {"quantity": "the energy of filling the same site's vacancy from H₂, from charge 0 to 0, for each H and with electrons at the conduction edge, in eV"}, {"quantity": "the energy of filling the same site's vacancy from H₂, from charge +2 to 0, for each H and with electrons at the conduction edge, in eV"}, {"quantity": "the barrier of the lowest hop found at charge 0 (H moves among the metals), in eV"}]}